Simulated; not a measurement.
{"formula": "KPbCo2Cl8", "space_group": "R-3", "property": "magnetic ordering temperature, exchange couplings and magnons", "method": {"name": "r²SCAN linear response, with a classical Monte Carlo", "program": "The DFT code and UppASD 6.0.2"}, "notes": ["These values belong to the calculated collinear order, which may well not be the real one, and another order would have others.", "The spins are turned slightly, with all the electrons free to relax, and the energy is mapped on E = −Σ J e·e over pairs of unit vectors, so a positive J favours parallel spins.", "The response leaves out the U with which the crystal was relaxed.", "The Curie–Weiss temperature is much rougher than an ordering temperature, and can have the wrong sign where couplings compete.", "A coupling's neighbours are the number of such pairs that an atom of its first site has, on average.", "An element's sites are numbered as they come in the structure.", "The values leave out spin–orbit coupling.", "The remaining notes are on the crystal's structure and ground state.", "r²SCAN+U+rVV10 can choose the wrong magnetic order, or give one to a crystal that really has none."], "caution": "Some of these results are doubtful; see the notes after them.", "values": {"curie_temperature_K": 48, "mean_field_temperature_K": 61, "curie_weiss_temperature_K": 61, "model_keeps_the_order": true, "magnon_bandwidth_meV": 15, "spin_wave_stiffness_meV_Å2": 56, "exchange_stiffness_pJ_per_m": 0.5, "mean_spins_with_what_they_induce_μB": {"Co": 3.5}, "chief_couplings": [{"pair": "Co–Co", "distance_Å": 5.66, "neighbours": 3, "J_meV": 1.46}, {"pair": "Co–Co", "distance_Å": 5.94, "neighbours": 3, "J_meV": 2.31}, {"pair": "Co–Co", "distance_Å": 6.4, "neighbours": 6, "J_meV": 0.43}, {"pair": "Co–Co", "distance_Å": 8.73, "neighbours": 3, "J_meV": 0.91}, {"pair": "Co–Co", "distance_Å": 10.83, "neighbours": 3, "J_meV": -0.24}, {"pair": "Co–Co", "distance_Å": 10.83, "neighbours": 3, "J_meV": -0.07}, {"pair": "Co–Co", "distance_Å": 11.09, "neighbours": 6, "J_meV": -0.06}]}, "structure": {"cell": {"a": 6.403, "c": 26.792}, "sites": [["K", "3a", 0, 0, 0], ["Pb", "3b", 0, 0, 0.5], ["Co", "6c", 0, 0, 0.2533], ["Cl", "6c", 0, 0, 0.3353], ["Cl", "18f", -0.016, 0.3503, 0.4407]], "relaxed_in": "r²SCAN+U+rVV10 (U = 2.3 eV on Co)", "starting_structure": "a calculated one from the Alexandria database"}, "ground_state": {"method": "r²SCAN+U+rVV10", "program": "dft", "energy_above_hull_meV_per_atom": 106, "magnetic_order": "ferromagnetic", "kind_of_order_is_decided_in_this_method": false}, "notes_on_the_results": {"notes": ["An oxide or a halide without a gap is often a false metal, whose couplings can be far from the real crystal's.", "In this calculation it is a metal. The moments on Cl1 (0.23 μB) and Cl2 (0.17 μB) count as induced, and not as spins. Induced moments are by Hirshfeld's partitioning.", "All of one atom's couplings add up to: Co +15.8 meV. The model fades them out between 12 and 24 Å, and each sum is of the faded ones, though the chief couplings are given whole.", "In the model this order is stable against every small turn, so no spiral, canting or other order lies lower.", "The magnons are from linear spin-wave theory without anisotropy. Their stiffness is the geometric mean of three principal values that run from 50 to 69 meV Å². The higher magnons would be broadened by the electrons' spin flips.", "The response is on a k-mesh of 320 points, with a smearing of 0.1 eV.", "A metal's distant couplings converge slowly. In our test on 142 metals of up to 16 atoms, by the force theorem, a k-mesh 1.5 times as fine, with the couplings faded out by 36 Å, changed the mean-field temperature by a median 1%. It changed those stiffnesses and magnon speeds that we would give as values by a median 3%, and one in ten by over 14%, and it reversed the order's stability against small turns in 9 of the metals.", "The remaining notes are on the crystal's structure and ground state.", "The magnetic order is undecided, since the lowest states are too close to rank with confidence.", "The ground state's Fermi level lies about 0.2 eV below a gap of about 2.7 eV, with 1 hole between them for every 12 atoms.", "The crystal comes out as a metal with its U, which suits insulators: a U favours moments, and an order of charges or orbitals that would open a gap can be missed."]}, "run_times": {"this_property": ["r²SCAN single point (12 atoms, 60 k-points, spin-polarised, light settings): 30 s on 16 vCPUs (Intel Xeon).", "r²SCAN single point with exchange couplings (12 atoms, 320 k-points, spin-polarised): 8.3 min on 16 vCPUs (Intel Xeon).", "UppASD, classical Heisenberg Monte Carlo temperature scan with the model's ground state and spin waves (2 spins and 362 couplings per cell, supercells of some thousands of spins): 2.5 min on 2 vCPUs (AMD EPYC).", "Together these used 2.4 vCPU-hours."]}}